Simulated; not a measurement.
{"formula": "KCdVCl6", "space_group": "Cc", "property": "effective masses", "method": {"name": "r²SCAN+U+rVV10 without spin–orbit coupling or phonons, as the bare bands' conductivity masses, averaged over each edge's carriers at 300 K", "program": "The DFT code and BoltzTraP2 26.3.1"}, "notes": ["A carrier's mass is the harmonic mean over directions.", "The distance to the next band is the least at one k-point, among the states within 0.1 eV of the edge.", "The masses are averaged over magnetic domains.", "The moments are held in their order, which a real crystal may have lost at 300 K. Another order, even of nearly the same energy, can halve or double a heavy mass.", "Values are capped at 50 mₑ. A heavier mass is only rough, and the interpolation's noise can make it far too light.", "These masses can depend strongly on the U, and with the same U two codes differed by a quarter in one of our tests. Real carriers in such a crystal may hop as small polarons, which are left out.", "The remaining notes are on the crystal's structure and ground state.", "In our tests on five chlorides and bromides, the gap in r²SCAN with a U was up to 1.5 eV too narrow.", "r²SCAN+U+rVV10 can choose the wrong magnetic order, or give one to a crystal that really has none.", "With a U, an order of the d orbitals can distort a crystal far more than it really does."], "caution": "Some of these results are doubtful; see the notes after them.", "values": {"electron_mass_mₑ": 30, "electron_masses_by_direction_mₑ": {"along b": 14, "along a": 38, "along c": "over 50"}, "electron_density_of_states_mass_mₑ": 13, "effective_density_of_conduction_states_at_300_K_per_cm3": 1.2e+21, "distance_to_the_next_conduction_band_of_its_spin_eV": 0.0, "hole_mass_mₑ": 18, "hole_masses_by_direction_mₑ": {"along b": 8.4, "at 2° from the normal to the bc plane": 24, "at 2° from c": "over 50"}, "hole_density_of_states_mass_mₑ": 11, "effective_density_of_valence_states_at_300_K_per_cm3": 8.6e+20, "distance_to_the_next_valence_band_of_its_spin_eV": 0.0}, "structure": {"cell": {"a": 6.564, "b": 11.344, "c": 13.128, "beta": 90.16}, "sites": [["K", "4a", 0, 0.0021, 0], ["Cd", "4a", 0.0001, 0.3328, 0.25], ["V", "4a", 0.0009, 0.3338, 0.75], ["Cl", "4a", 0.1278, 0.4859, 0.642], ["Cl", "4a", 0.1641, 0.1891, 0.6441], ["Cl", "4a", 0.2074, 0.1829, 0.1406], ["Cl", "4a", 0.2937, 0.3223, 0.8576], ["Cl", "4a", 0.3298, 0.3041, 0.3595], ["Cl", "4a", 0.3675, 0.0117, 0.3563]], "relaxed_in": "r²SCAN+U+rVV10 (U = 1 eV on V)", "starting_structure": "a calculated one from the Alexandria database"}, "ground_state": {"method": "r²SCAN+U+rVV10", "program": "dft", "energy_above_hull_meV_per_atom": 21, "magnetic_order": "antiferromagnetic"}, "notes_on_the_results": {"notes": ["Electrons: 13.7 mₑ along b, 38.4 along a and over 1400 along c, with a harmonic mean of 30.0. Their density-of-states mass, with all bands and valleys, is 12.8 mₑ. At the edge's own wavevector, the next band of its spin lies 0.07 eV higher. Among the states within 0.1 eV of the edge, that vertical distance falls to zero.", "Holes: 8.37 mₑ along b, 23.9 at 2° from the normal to the bc plane and 120 at 2° from c, with a harmonic mean of 17.7. Their density-of-states mass, with all bands and valleys, is 10.5 mₑ. At the edge's own wavevector, the next band of its spin lies 0.06 eV lower. Among the states within 0.1 eV of the edge, that vertical distance falls to zero.", "The gap of these bands, 1.61 eV, is well under HSE06's, 3.05, but HSE06 can overstate the gaps of such compounds, so either may be the nearer.", "The magnetic cell is twice as large as the crystal's primitive cell. That folds the bands, so the next band can be the same one, brought from another wavevector.", "The remaining notes are on the crystal's structure and ground state.", "The crystal's relaxation began in space group P-31c with 18 atoms in the primitive cell, and didn't keep that symmetry."], "on_the_method": {"known_error": "We have no test on magnets or on bands as narrow as its electrons' and holes', whose masses depend strongly on the functional and the U, and whose real carriers often hop as small polarons."}}, "run_times": {"this_property": ["r²SCAN+U+rVV10 single point with band energies, 8 runs (36 atoms, 54 k-points, spin-polarised): from 77 s (bands at 27 k-points) to 16 min (bands at 160 k-points) on 16 vCPUs, summing to 75 min.", "BoltzTraP2, band interpolation and Boltzmann transport (36 atoms, 12 bands, 251 irreducible k-points): 5 s on 4 vCPUs (AMD EPYC).", "Together these used 20 vCPU-hours."]}}